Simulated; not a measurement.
{"formula": "Ba2Sc2Sb2S", "space_group": "I4/mmm", "property": "magnetic ground state among collinear orders", "method": {"name": "r²SCAN+rVV10", "program": "dft", "known_error": "On metals with no moment on V to Ni or in an f shell in our tests, it told rightly whether a magnet has a net moment or is an antiferromagnet in 4 of 7, gave moments to 7 of 18 that have no magnetic order, and made weak magnets' moments several times too large. Its competing phases and elements may have used any of our builds. Put on one zero, their energies agreed within 0.13 meV per atom in nine of ten, but about one magnetic run in fifty ended in another state."}, "notes": ["The moments are spins alone, and a site's is that within a sphere whose radius is about 0.4 of its atom's shortest bond.", "The values with spin–orbit coupling rest on a further run, with no atom moved and the spins started along c. All the others leave it out.", "The polarisation is averaged over about 0.1 eV."], "caution": "Some of these results are doubtful; see the notes after them.", "structure": {"cell": {"a": 4.903, "c": 17.602}, "sites": [["Ba", "4e", 0, 0, 0.1748], ["Sc", "4c", 0, 0.5, 0], ["Sb", "4e", 0, 0, 0.3846], ["S", "2a", 0, 0, 0]], "relaxed_in": "r²SCAN+rVV10", "starting_structure": "a calculated one from the Alexandria database"}, "values": {"magnetic_order": "ferromagnetic", "kind_of_order_is_decided_in_this_method": false, "net_moment_μB_per_formula_unit": 1.17, "magnetisation_T": 0.064, "site_moments_μB": {"Ba": 0.05, "Sc": 0.19}, "spin_polarisation_at_fermi_level_percent": 42, "with_spin_orbit": {"sizes_of_spin_moments_μB": {"Sc": 0.24}, "net_spin_moment_μB_per_formula_unit": 1.33}, "without_it_on_the_same_k_points": {"sizes_of_spin_moments_μB": {"Sc": 0.24}, "net_spin_moment_μB_per_formula_unit": 1.33}, "list_of_orders": [{"order": "parallel spins", "energy_meV_per_magnetic_atom": 0}, {"order": "no moments", "energy_meV_per_magnetic_atom": 3.9}]}, "ground_state": {"method": "r²SCAN+rVV10", "program": "dft", "energy_above_hull_meV_per_atom": 49}, "notes_on_the_results": {"notes": ["By their coarse meshes of k-points, the list's energies can be several meV off.", "The magnetic order is undecided, since the lowest states are too close to rank with confidence. One of them has no moments, and the values are for another. The pairs that S bridges at over 140° are Sc–S–Sc at 4.90 Å (180°). DFT often gives a metal weak moments that the real one lacks, so this one's may not be real.", "This is the lowest state found from eight collinear starts. The list's distances and energies, per Sc, are from rougher runs with fewer k-points, on the structure relaxed from parallel spins. With the two compared states relaxed and with the full k-points, the best other state lies 1.3 meV per Sc higher."]}}